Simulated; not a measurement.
{"material": "HfIr₃ on O-terminated diamond(001)", "family": "contacts to diamond", "design": {"semiconductor": "diamond", "face": "(001)", "contact": "HfIr3", "termination": "O"}, "name": "HfIr₃ on O-terminated diamond(001)", "semiconductor": "diamond", "semiconductor_face": "(001)", "contact": "HfIr3", "contact_structure": "relaxed from COD 1522740", "contact_space_group": "Pm-3m", "spin": "none, so any magnetic order is left out", "terminating_element": "O", "segregated_element": null, "method": "Periodic cells of alternating semiconductor and contact, each with two interfaces and its own orientation of the contact, which takes the strain. The learned potential PET-MAD chose each cell's endings and arrangement. Our DFT code then relaxed all but the semiconductor's middle in r²SCAN (PAW, 480 eV). A barrier joins r²SCAN's Fermi level to the bulk's HSE06 band edges through the electrostatic potential in that middle, with spin–orbit coupling in the valence edge. It and the interface energy are means of the cell's two interfaces. The interface energy is against the bulk semiconductor and the strained contact, whose strain energy is the learned potential's, at the chemical potentials given, which are in the middle of any range that is left free, and against the pure element for any added atoms. That with no reservoir has each cell at the potentials that favour it least, of those that the two crystals allow. A relaxation has settled once its forces are under 0.12 eV/Å and the next step promises under 0.03 eV, or once they are under 0.35 eV/Å and two steps have gained under 0.03 eV.", "check_against_measurements": {"summary": "This method failed its comparison with measurements on such contacts. Against published hole barriers of 38 contacts on bare or terminated diamond, it was 0.62 eV off (root mean square), and 0.31 eV too high on average. The difference between two contacts or terminations was 0.66 eV off, which ties with the 0.67 eV of predicting none. Compounds and interface energies are unchecked. That comparison came before terminated faces were made to keep their order, and a rerun of most of those cases was no better. The calculated gap is 5.30 eV, against a measured 5.47 (as quoted by Baumann and Nemanich, Journal of Applied Physics 83, 2072, 1998). So these values are this method's, and aren't known to be a real contact's.", "properties": {}}, "notes": ["with one cell, the barrier is that of the arrangement found, and another search could give a different one", "the interface energy includes the added atoms' binding, against their own gas or crystal, so it can be negative", "every interface is clean and at 0 K; the search lets the outer 3 to 4 Å of each crystal mix, which for a reactive metal can take up most or all of the contact, as that may be only 11 Å thick", "the search is short and can miss the lowest arrangement, and the barriers have no image lowering or band bending", "the k-mesh is shifted to leave out the zone's centre, so states at a band's very edge aren't sampled; a negative barrier means that the Fermi level lies in the band, and its size is rough", "VASP supplied the band edges' small steps from the k-mesh to the true extrema, and the spin–orbit shift", "each face has one terminating atom for each of its outer atoms, and the search favoured arrangements that keep that layer on it under the contact"], "electron_barrier_eV": 3.11, "hole_barrier_eV": 2.19, "hse06_band_gap_eV": 5.3, "interface_energy_J_per_m2": -2.0, "interface_energy_with_no_reservoir_J_per_m2": -1.28, "values_are": "means over the cells", "cells_without_a_result": 0, "barrier_standard_error_eV": 0.52, "barrier_standard_error_is": "from the 0.52 eV by which such a contact's cells usually scatter", "chemical_potentials_against_the_elements_eV": {"C": 0.0, "Hf": -1.7, "Ir": -0.57}, "cells": [{"contact_face": "(100)", "contact_strains_percent": [1.0, 1.0], "area_angstrom2": 31.7, "formula": "C95Hf8Ir19O10", "electron_barrier_eV": 3.11, "hole_barrier_eV": 2.19, "interface_energy_J_per_m2": -2.0, "rough_electron_barriers_at_the_semiconductors_upper_and_lower_faces_from_the_field_in_its_middle_eV": [3.27, 2.95], "k_mesh": [6, 6, 1], "largest_force_eV_per_angstrom": 0.309, "relaxation_settled": true, "thickest_mixed_layer_angstrom": 0.0, "contact_atoms": 27, "contact_atoms_over_3.6_angstrom_from_the_semiconductors": 20, "structure_from_the_learned_potential": {"lattice_angstrom": [[2.518, 5.035, 0.0], [-5.035, 2.518, 0.0], [0.877, -1.285, 33.323]], "species": ["Ir", "Ir", "Ir", "Ir", "Hf", "Ir", "Ir", "Hf", "O", "O", "O", "O", "O", "C", "C", "C", "C", "C", "C", "C", "C", "C", "C", "C", "C", "C", "C", "C", "C", "C", "C", "C", "C", "C", "C", "C", "C", "C", "C", "C", "C", "C", "C", "C", "C", "C", "C", "C", "C", "C", "C", "C", "C", "C", "C", "C", "C", "C", "C", "C", "C", "C", "C", "C", "C", "C", "C", "C", "C", "C", "C", "C", "C", "C", "C", "C", "C", "C", "C", "C", "C", "C", "C", "C", "C", "C", "C", "C", "C", "C", "C", "C", "C", "C", "C", "C", "C", "C", "C", "C", "C", "C", "C", "C", "C", "C", "C", "C", "O", "O", "O", "O", "O", "Hf", "Hf", "Ir", "Ir", "Ir", "Ir", "Ir", "Hf", "Hf", "Ir", "Ir", "Ir", "Ir", "Ir", "Ir", "Hf", "Hf", "Ir", "Ir"], "cartesian_positions_angstrom": [[0.575, 4.379, -11.907], [-3.084, 3.167, -11.91], [-0.647, 1.944, -11.905], [-1.86, 5.6, -11.904], [2.522, 5.033, -10.224], [1.262, 2.515, -10.049], [0.005, 6.289, -10.031], [-1.261, 3.773, -9.703], [-2.401, 5.044, -8.429], [-0.128, 2.493, -8.432], [-2.532, 2.596, -8.396], [0.012, 4.954, -8.397], [2.519, 5.035, -8.203], [-2.096, 5.048, -7.083], [-0.42, 2.496, -7.09], [-2.099, 2.497, -7.081], [-0.414, 5.05, -7.081], [2.521, 5.035, -6.999], [-0.076, 3.761, -6.254], [-2.435, 3.78, -6.252], [-0.042, 1.268, -6.242], [-2.47, 6.287, -6.234], [-2.52, 1.255, -6.239], [-3.755, 3.79, -5.391], [1.241, 3.751, -5.389], [-1.24, 6.334, -5.308], [-1.274, 1.213, -5.317], [-1.261, 3.772, -5.285], [1.263, 2.513, -4.475], [-3.768, 2.533, -4.447], [1.251, 5.015, -4.458], [-1.268, 2.504, -4.433], [-1.253, 5.04, -4.434], [0.0, 5.036, -3.561], [-2.518, 2.518, -3.561], [-2.518, 5.036, -3.561], [0.0, 0.0, -3.561], [0.0, 2.518, -3.561], [0.0, 6.294, -2.67], [-2.518, 3.777, -2.67], [-2.518, 6.294, -2.67], [0.0, 1.259, -2.67], [0.0, 3.777, -2.67], [1.259, 3.777, -1.78], [-1.259, 1.259, -1.78], [-1.259, 3.777, -1.78], [-1.259, 6.294, -1.78], [-3.777, 3.777, -1.78], [1.259, 5.036, -0.89], [-1.259, 2.518, -0.89], [-1.259, 5.036, -0.89], [-3.777, 2.518, -0.89], [1.259, 2.518, -0.89], [-2.518, 5.036, 0.0], [0.0, 0.0, 0.0], [0.0, 2.518, 0.0], [0.0, 5.036, 0.0], [-2.518, 2.518, 0.0], [-2.518, 6.294, 0.89], [0.0, 1.259, 0.89], [0.0, 3.777, 0.89], [-2.518, 1.259, 0.89], [-2.518, 3.777, 0.89], [-1.259, 3.777, 1.78], [-1.259, 6.294, 1.78], [-3.777, 3.777, 1.78], [1.259, 3.777, 1.78], [-1.259, 1.259, 1.78], [-1.259, 5.036, 2.67], [-3.777, 2.518, 2.67], [1.259, 2.518, 2.67], [1.259, 5.036, 2.67], [-1.259, 2.518, 2.67], [0.0, 2.518, 3.561], [0.0, 5.036, 3.561], [-2.518, 2.518, 3.561], [-2.518, 5.036, 3.561], [0.0, 0.0, 3.561], [-2.516, 6.297, 4.453], [0.0, 3.776, 4.442], [-2.524, 3.776, 4.448], [-0.003, 1.258, 4.448], [-2.516, 1.259, 4.454], [1.261, 3.778, 5.333], [-1.265, 3.771, 5.325], [-3.788, 3.769, 5.341], [-1.256, 1.258, 5.345], [-1.253, 6.294, 5.348], [1.243, 2.516, 6.2], [-1.253, 5.025, 6.203], [1.283, 5.029, 6.226], [-1.283, 2.524, 6.236], [-3.774, 2.52, 6.262], [-2.534, 5.028, 7.05], [0.047, 5.013, 7.077], [-0.047, 2.529, 7.097], [-2.534, 2.528, 7.177], [-2.494, 7.536, 7.171], [-0.0, 3.777, 8.003], [-2.512, 6.212, 8.006], [0.001, 6.227, 8.004], [-2.528, 3.856, 8.044], [0.002, 1.309, 8.059], [-1.237, 5.881, 8.823], [-1.272, 1.258, 8.814], [-1.24, 4.188, 8.829], [1.246, 3.387, 8.829], [-3.787, 4.229, 8.918], [-1.306, 1.368, 10.052], [-1.233, 6.38, 10.078], [-1.254, 3.804, 10.161], [1.256, 3.742, 10.181], [-3.774, 3.95, 10.288], [-2.237, 5.22, 11.307], [-0.289, 2.465, 11.554], [0.912, 5.06, 11.874], [-2.328, 1.897, 13.497], [-1.028, 4.338, 13.552], [-4.707, 3.061, 13.551], [1.486, 3.074, 13.586], [-1.616, 6.264, 15.531], [-0.417, 2.455, 15.494], [-2.899, 3.767, 15.51], [0.89, 5.011, 15.485], [-2.271, 1.845, 17.477], [1.51, 3.135, 17.444], [0.254, 0.591, 17.466], [-1.0, 4.383, 17.451], [-1.649, 6.258, 19.452], [-0.372, 2.494, 19.372], [-2.897, 3.74, 19.401], [0.88, 5.008, 19.43]]}, "structure_relaxed_in_r2scan": {"lattice_angstrom": [[2.518, 5.035, 0.0], [-5.035, 2.518, 0.0], [0.847, -1.286, 33.248]], "species": ["Ir", "Ir", "Ir", "Ir", "Hf", "Ir", "Ir", "Hf", "O", "O", "O", "O", "O", "C", "C", "C", "C", "C", "C", "C", "C", "C", "C", "C", "C", "C", "C", "C", "C", "C", "C", "C", "C", "C", "C", "C", "C", "C", "C", "C", "C", "C", "C", "C", "C", "C", "C", "C", "C", "C", "C", "C", "C", "C", "C", "C", "C", "C", "C", "C", "C", "C", "C", "C", "C", "C", "C", "C", "C", "C", "C", "C", "C", "C", "C", "C", "C", "C", "C", "C", "C", "C", "C", "C", "C", "C", "C", "C", "C", "C", "C", "C", "C", "C", "C", "C", "C", "C", "C", "C", "C", "C", "C", "C", "C", "C", "C", "C", "O", "O", "O", "O", "O", "Hf", "Hf", "Ir", "Ir", "Ir", "Ir", "Ir", "Hf", "Hf", "Ir", "Ir", "Ir", "Ir", "Ir", "Ir", "Hf", "Hf", "Ir", "Ir"], "cartesian_positions_angstrom": [[0.592, 4.4, -11.91], [-3.116, 3.14, -11.908], [-0.63, 1.927, -11.904], [-1.884, 5.615, -11.904], [2.515, 5.03, -10.234], [1.259, 2.509, -10.012], [-0.002, 6.29, -9.984], [-1.259, 3.77, -9.79], [-2.392, 5.045, -8.431], [-0.126, 2.496, -8.429], [-2.538, 2.606, -8.385], [0.016, 4.937, -8.385], [2.515, 5.028, -8.21], [-2.09, 5.044, -7.105], [-0.422, 2.498, -7.101], [-2.119, 2.504, -7.087], [-0.392, 5.041, -7.085], [2.513, 5.027, -6.999], [-0.069, 3.763, -6.259], [-2.437, 3.779, -6.258], [-0.046, 1.26, -6.244], [-2.472, 6.277, -6.242], [-2.52, 1.257, -6.249], [-3.757, 3.793, -5.398], [1.248, 3.756, -5.389], [-1.243, 6.337, -5.316], [-1.276, 1.215, -5.317], [-1.253, 3.778, -5.288], [1.259, 2.513, -4.48], [-3.772, 2.538, -4.456], [1.254, 5.015, -4.455], [-1.266, 2.506, -4.433], [-1.252, 5.047, -4.431], [0.0, 5.036, -3.561], [-2.518, 2.518, -3.561], [-2.518, 5.036, -3.561], [0.0, 0.0, -3.561], [0.0, 2.518, -3.561], [0.0, 6.294, -2.67], [-2.518, 3.777, -2.67], [-2.518, 6.294, -2.67], [0.0, 1.259, -2.67], [0.0, 3.777, -2.67], [1.259, 3.777, -1.78], [-1.259, 1.259, -1.78], [-1.259, 3.777, -1.78], [-1.259, 6.294, -1.78], [-3.777, 3.777, -1.78], [1.259, 5.036, -0.89], [-1.259, 2.518, -0.89], [-1.259, 5.036, -0.89], [-3.777, 2.518, -0.89], [1.259, 2.518, -0.89], [-2.518, 5.036, 0.0], [0.0, 0.0, 0.0], [0.0, 2.518, 0.0], [0.0, 5.036, 0.0], [-2.518, 2.518, 0.0], [-2.518, 6.294, 0.89], [0.0, 1.259, 0.89], [0.0, 3.777, 0.89], [-2.518, 1.259, 0.89], [-2.518, 3.777, 0.89], [-1.259, 3.777, 1.78], [-1.259, 6.294, 1.78], [-3.777, 3.777, 1.78], [1.259, 3.777, 1.78], [-1.259, 1.259, 1.78], [-1.259, 5.036, 2.67], [-3.777, 2.518, 2.67], [1.259, 2.518, 2.67], [1.259, 5.036, 2.67], [-1.259, 2.518, 2.67], [0.0, 2.518, 3.561], [0.0, 5.036, 3.561], [-2.518, 2.518, 3.561], [-2.518, 5.036, 3.561], [0.0, 0.0, 3.561], [-2.511, 6.297, 4.45], [0.003, 3.776, 4.447], [-2.519, 3.775, 4.45], [-0.006, 1.258, 4.453], [-2.521, 1.26, 4.455], [1.267, 3.778, 5.335], [-1.26, 3.77, 5.333], [-3.786, 3.772, 5.344], [-1.262, 1.26, 5.35], [-1.254, 6.299, 5.352], [1.244, 2.518, 6.216], [-1.248, 5.025, 6.209], [1.285, 5.035, 6.239], [-1.285, 2.52, 6.25], [-3.778, 2.522, 6.271], [-2.525, 5.039, 7.062], [0.049, 5.02, 7.093], [-0.047, 2.527, 7.109], [-2.542, 2.528, 7.19], [-2.495, 7.537, 7.187], [0.002, 3.778, 8.011], [-2.511, 6.221, 8.024], [0.006, 6.236, 8.03], [-2.531, 3.861, 8.045], [0.004, 1.302, 8.069], [-1.24, 5.875, 8.846], [-1.266, 1.252, 8.837], [-1.243, 4.174, 8.835], [1.247, 3.401, 8.847], [-3.787, 4.232, 8.918], [-1.278, 1.338, 10.091], [-1.227, 6.344, 10.112], [-1.24, 3.791, 10.161], [1.252, 3.756, 10.19], [-3.767, 3.941, 10.271], [-2.292, 5.161, 11.31], [-0.342, 2.473, 11.59], [0.916, 5.107, 11.816], [-2.442, 1.911, 13.443], [-1.026, 4.349, 13.534], [-4.685, 3.035, 13.514], [1.417, 3.123, 13.539], [-1.674, 6.251, 15.532], [-0.444, 2.442, 15.47], [-2.927, 3.766, 15.45], [0.86, 5.036, 15.455], [-2.326, 1.864, 17.426], [1.47, 3.116, 17.404], [0.222, 0.575, 17.424], [-1.024, 4.374, 17.398], [-1.678, 6.249, 19.388], [-0.41, 2.491, 19.317], [-2.928, 3.747, 19.364], [0.851, 5.009, 19.375]]}}], "notes_on_the_results": {"notes": ["the search could add or remove atoms at the chemical potentials given, as if from a reservoir, and the interface energy includes what that gained; had the two crystals been their only source, with pure elements left over, the same cells would give −1.28 J/m², or less if those elements reacted in turn"]}, "run_times": ["structure search with the learned potential PET-MAD (132 atoms): 896 s on 16 vCPUs (AMD EPYC).", "r²SCAN relaxation in our DFT code (132 atoms): 102 s on 16 vCPUs (AMD EPYC).", "r²SCAN single point in our DFT code (132 atoms): 400 s on 16 vCPUs (AMD EPYC)."]}